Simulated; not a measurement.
{"formula": "Sr2Pt4InSn3", "space_group": "P-4m2", "property": "Mössbauer parameters", "of": {"nucleus": "119Sn"}, "method": {"name": "r²SCAN", "program": "dft", "known_error": "In our tests its isomer shifts missed 27 measured ones by 0.12 mm/s on average, and its splittings were typically a quarter off, and too large for tin(II)."}, "notes": ["The parameters are for atoms at rest. Velocities are for the γ ray of 23.87 keV. The splitting has the sign of eQVzz, for the excited level's tabulated quadrupole moment Q of −132 mb (Stone, IAEA, INDC(NDS)-0833, 2021). A site's number counts its element's sites in the structure's order.", "The isomer shift is against CaSnO₃ or SnO₂, from the density at the nucleus by a straight line that is fitted to the measured shifts of 27 sites. How well it ranks similar crystals hasn't been tested.", "Spin–orbit coupling is left out, which can move the gradients at and beside Pt, In and Sn. In our tests it moved some heavy elements' by next to nothing, and Bi's in Bi₂Se₃ by over half."], "values": {"sites": {"Sn1": {"isomer_shift_mm_per_s": 1.71, "quadrupole_splitting_mm_per_s": 0.51, "Vzz_1e21_V_per_m2": -6.14, "asymmetry": 0, "Vzz_axis": "along c"}, "Sn2": {"isomer_shift_mm_per_s": 1.66, "quadrupole_splitting_mm_per_s": 0.24, "Vzz_1e21_V_per_m2": -2.83, "asymmetry": 0.13, "Vzz_axis": "along c (towards a neighbouring Pt)"}}, "mean_isomer_shift_mm_per_s": 1.68}, "structure": {"cell": {"a": 4.648, "c": 10.736}, "sites": [["Sr", "2g", 0, 0.5, 0.2431], ["Pt", "1a", 0, 0, 0], ["Pt", "1b", 0.5, 0.5, 0], ["Pt", "2g", 0, 0.5, 0.6312], ["In", "1c", 0.5, 0.5, 0.5], ["Sn", "1d", 0, 0, 0.5], ["Sn", "2g", 0, 0.5, 0.8766]], "relaxed_in": "r²SCAN", "starting_structure": "a calculated one from the Alexandria database"}, "ground_state": {"method": "r²SCAN", "program": "dft", "energy_above_hull_meV_per_atom": 7, "magnetic_order": "none"}, "notes_on_the_results": {"notes": ["By Löwdin's projections, Sn1's valence shell holds 1.33 s and 2.71 p electrons, of which the p orbital along the axis of Vzz holds 0.99 electrons, and the two across it 0.86 each on average; Sn2's valence shell holds 1.37 s and 2.77 p electrons, of which the p orbital along the axis of Vzz holds 0.92 electrons, and the two across it 0.93 each on average. These counts move charge from anions to cations, so they compare only between sites with like neighbours, and to about 0.03 electron. In our tests an imbalance of under 0.2 electron followed the gradient poorly. In a few test crystals an s electron was worth about +3.6 mm/s of shift, and a p electron −0.4."]}, "run_times": {"this_property": ["r²SCAN single point with electric field gradients (10 atoms, 1,690 k-points): 19 s on 16 vCPUs (AMD EPYC).", "r²SCAN single point with electric field gradients (10 atoms, 784 k-points): 55 s on 4 vCPUs (AMD EPYC).", "r²SCAN single point (10 atoms, 384 k-points): 45 s on 4 vCPUs (AMD EPYC).", "Together these used 12 vCPU-minutes."]}}